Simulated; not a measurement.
{"formula": "Sc3NiGe2", "space_group": "Pnma", "property": "electric field gradients and quadrupole couplings", "method": {"name": "r²SCAN", "program": "our DFT code", "known_error": "In our tests on 74 crystals, 83 quadrupole couplings of various elements lay typically 10% from the measured ones, and within 25% four times in five, though small ones can be far off."}, "notes": ["The gradients are for atoms at rest. Vzz is the tensor's principal value of largest size. A coupling is the size of eQVzz/h, for the isotope's tabulated quadrupole moment Q (Stone, IAEA, INDC(NDS)-0833, 2021). A site's number counts its element's sites in the structure's order.", "The gradient at Ni is less sure than the known error says. In our repeats of gradients over 0.3 × 10²¹ V/m² that passed our other checks, our DFT code's and VASP's sizes differed by over a quarter at 17 of 48 sites of Ni and 12 of 44 of Ir, against 4% of all others."], "caution": "Some of these results are doubtful; see the notes after them.", "values": {"sites": {"Sc1": {"Vzz_1e21_V_per_m2": -1.45, "asymmetry": 0.16, "Vzz_axis": "along c", "isotope": "45Sc", "quadrupole_coupling_size_MHz": 7.71, "highest_NQR_line_MHz": 1.65}, "Sc2": {"Vzz_1e21_V_per_m2": 2.94, "asymmetry": 0.42, "Vzz_axis": "at 89° to its shortest bond (to Ni)", "isotope": "45Sc", "quadrupole_coupling_size_MHz": 15.6, "highest_NQR_line_MHz": 3.29}, "Sc3": {"Vzz_1e21_V_per_m2": 1.51, "asymmetry": 0.46, "Vzz_axis": "towards a neighbouring Ge", "isotope": "45Sc", "quadrupole_coupling_size_MHz": 8.01, "highest_NQR_line_MHz": 1.68}, "Ni": {"Vzz_1e21_V_per_m2": 6.23, "asymmetry": 0.37, "isotope": "61Ni", "quadrupole_coupling_size_MHz": 24.4, "highest_NQR_line_MHz": 12.5}, "Ge1": {"Vzz_1e21_V_per_m2": 4.65, "asymmetry": 0.19, "isotope": "73Ge", "quadrupole_coupling_size_MHz": 22.1, "highest_NQR_line_MHz": 3.66}, "Ge2": {"Vzz_1e21_V_per_m2": -2.2, "asymmetry": 0.71, "isotope": "73Ge", "quadrupole_coupling_size_MHz": 10.4, "highest_NQR_line_MHz": 1.67}}}, "structure": {"cell": {"a": 10.706, "b": 3.975, "c": 10.469}, "sites": [["Sc", "4c", 0.0556, 0.25, 0.1261], ["Sc", "4c", 0.2228, 0.25, 0.8021], ["Sc", "4c", 0.3781, 0.25, 0.0588], ["Ni", "4c", 0.1297, 0.25, 0.3653], ["Ge", "4c", 0.31, 0.25, 0.5004], ["Ge", "4c", 0.4873, 0.25, 0.8122]], "relaxed_in": "r²SCAN", "starting_structure": "a calculated one from the Alexandria database"}, "ground_state": {"method": "r²SCAN", "program": "our DFT code", "energy_above_hull_meV_per_atom": 18, "magnetic_order": "none"}, "notes_on_the_results": {"notes": ["At Ni, Ge1 and Ge2, a coarser mesh of k-points may change the gradient by up to a quarter, or by 0.04 × 10²¹ V/m² where it is small."]}, "run_times": {"this_property": ["Our DFT code, r²SCAN single point with electric field gradients, 2 runs (24 atoms): 48 s (216 k-points) and 1.9 min (450 k-points) on 16 vCPUs (Intel Xeon)."]}}